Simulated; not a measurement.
{"subject": "Diffusion of one Al adatom on Cu(110) under 1.5% of biaxial compression", "series": ["Adatoms on Cu(110) under 1.5% of biaxial compression, in which the adatom changes", "Al adatoms on Cu(110), under strain, in which the biaxial strain changes"], "substrate": "The cell has Cu₈₄ and one adatom, in 9.92 × 10.52 Å at 90°, and is 23.1 Å high. It was cut from the fcc crystal (a = 3.561 Å in r²SCAN+rVV10), with close-packed rows along x, and its lowest 36 atoms are held. The clean slab was relaxed in each semilocal method, also from one random shake, which found nothing lower by over 0.02 eV. No other reconstruction was tried, whatever the real face does.", "method": {"r²SCAN+rVV10": "Plane-wave PAW in the DFT code, with a cutoff of 450 eV (the middle of a smooth one), 3 × 3 k-points centred on Γ, Gaussian smearing of 0.15 eV extrapolated to zero, and a dipole correction. Sites and saddles were run without spin, unless a test of each found a lower magnetic state. Each site and saddle is converged to 0.03 eV/Å on DFT's own forces, and each saddle's DFT curvature along its path is negative or nearly zero, unless a doubt says otherwise. Forces had an SCF tolerance of 1e-6 eV an atom, which is looser than the default. Each energy had the default, and the program's search for lower electronic states.", "PBEsol": "Converged in the same way at its own lattice constant (+0.1%), with a cutoff of 420 eV. Its points began at r²SCAN+rVV10's, and it had no search of its own for other sites or paths.", "RPBE": "Converged in the same way at its own lattice constant (+3.2%), with a cutoff of 420 eV. Its points began at r²SCAN+rVV10's, and it had no search of its own for other sites or paths.", "search": "The learned potential PET-MAD-S v1.6.0 and then PET-OMAD-S v1.0.0, corrected to this case's 17 r²SCAN+rVV10 points, proposed the structures. From 6 unlike places it found 1 site and traced 2 paths between sites, and 2 exchanges with one surface atom, of which DFT followed the lowest if it came within about 0.6 eV of the hops. Every energy here is DFT's, but which sites a saddle joins, and the stability of each point in other directions, rest on that corrected potential.", "left_out": "The energies have no zero-point or thermal part, and no spin–orbit coupling. The cell is neutral, and the surface has no defects but those named."}, "known_errors": ["No measurement on a strained, capped, alloyed or partly covered metal was compared. Against 87 measured barriers on flat faces, mostly of metals, r²SCAN+rVV10's median error is 26% (0.08 eV), more often too high than too low, which misses our mark of 20%. Between cases that share an adatom or a substrate and differ by over 0.1 eV, it has the right order in 169 of 186 pairs, with a mean error of 47% of the mean difference. The measurements have errors too, and those of different laboratories sometimes differ severalfold. On the 67 that all three have, the median errors are 25% in r²SCAN+rVV10, 26% in PBEsol and 19% in RPBE.", "Against 26 measured adsorption energies of metal atoms, nearly all on metals, r²SCAN+rVV10's median error is 26% (0.53 eV; always guessing the measured median gives 15%), and it binds too strongly in 21. That misses our mark of 10%.", "A harder search from other starts, begun on another potential, was made for 24 random cases of this sort. It changed none of 31 barriers by over 0.03 eV, and 2 more had a value in only one of the searches. Rearranged structures are only met by chance, and it met one over 0.1 eV below the usual search's lowest in 1 of those cases. In one its lowest site was 1.6 eV (20%) higher.", "In 15 random cases on flat metals, two more layers with a finer k-mesh and more vacuum changed barriers by a mean of 0.01 eV (2% of their mean size) and at most 0.03 eV, and adsorption energies by a mean of 0.04 eV (1% or less of their mean size) and at most 0.14 eV. In 1 case the larger cell gave no barrier. In one more the two cells' lowest sites were unlike structures, 2.8 eV apart.", "In 11 random cases on flat metals, a wider cell changed barriers by a mean of 0.01 eV (3% of their mean size) and at most 0.07 eV, and adsorption energies by a mean of 0.04 eV (1% of their mean size) and at most 0.11 eV. In one more the two cells' lowest sites were unlike structures, 1.1 eV apart."], "meanings": "An adsorption energy is from the clean slab and the free atom, and is negative where the atom binds. A barrier for hopping is the highest saddle on the lowest route that was found from the adatom's lowest site to a copy of it, less that site's energy. A structure counts as rearranged, and not as a site, if an atom of the slab has left its place, or if the adatom lies over 2 Å below where it would touch the slab from above (by covalent radii). In an exchange the adatom takes a surface atom's place, and that atom becomes the adatom. Its barrier also counts from the lowest site.", "energies_eV": {"barrier for hopping, in the easiest direction": {"r²SCAN+rVV10": 0.246, "PBEsol": 0.249, "RPBE": 0.226}, "barrier for hopping, in any other direction": {"r²SCAN+rVV10": 1.171, "PBEsol": 1.173, "RPBE": 1.017}, "barrier for exchange with a surface atom": {"r²SCAN+rVV10": 0.217, "PBEsol": 0.215, "RPBE": 0.156}, "adsorption energy": {"r²SCAN+rVV10": -4.096, "PBEsol": -4.166, "RPBE": -3.344}}, "agreement_between_methods": ["The barrier for hopping spans 0.023 eV among these 3 methods, or 10% of their mean size.", "The adsorption energy spans 0.822 eV among these 3 methods, or 21% of their mean size.", "Of the easiest hop and exchange, exchange is lower in r²SCAN+rVV10, PBEsol and RPBE.", "They agree on the sign of each energy that more than one of them gives."], "rates_per_second": {"about": "At 25, 100, 250 and 400 °C, for crossing one copy of that saddle from the site that its barrier counts from, by transition-state theory with no tunnelling or recrossing. Every method takes r²SCAN+rVV10's prefactors, which treat the adatom alone, on a held slab, as a quantum harmonic oscillator. The prefactors haven't been checked against measurements, and an error of 0.1 eV in a barrier changes a rate 49-fold at 25 °C and 5.6-fold at 400 °C.", "hopping, in the easiest direction": {"prefactor": "3.7e12, 3.7e12, 3.7e12, 3.7e12 (from vibrations of 4.3, 7.3 and 7.4 THz at the site, and 7.0 and 8.8 THz across the saddle)", "r²SCAN+rVV10": "2.6e8, 1.8e9, 1.6e10, 5.3e10", "PBEsol": "2.3e8, 1.6e9, 1.5e10, 5.1e10", "RPBE": "5.6e8, 3.3e9, 2.5e10, 7.5e10", "fastest_over_slowest": "2.4, 2, 1.7, 1.5"}, "hopping, in any other direction": {"prefactor": "7.2e12, 7.0e12, 6.9e12, 6.9e12 (from vibrations of 4.3, 7.3 and 7.4 THz at the site, and 4.3 and 7.7 THz across the saddle)", "r²SCAN+rVV10": "1.2e-7, 1.1e-3, 3.6e1, 1.2e4", "PBEsol": "1.1e-7, 1.0e-3, 3.5e1, 1.1e4", "RPBE": "4.6e-5, 1.3e-1, 1.1e3, 1.7e5", "fastest_over_slowest": "4.3e2, 1.3e2, 32, 15"}, "exchange with a surface atom": {"prefactor": "3.7e12, 3.7e12, 3.7e12, 3.7e12 (assumed to be that for hopping in the easiest direction, so these rates may be tenfold off or more)", "note": "The barrier is under 3 kT from 400 °C in RPBE. The motion is then no longer by separate hops, and the rate is only a scale.", "r²SCAN+rVV10": "8.0e8, 4.3e9, 3.0e10, 8.8e10", "PBEsol": "8.6e8, 4.6e9, 3.1e10, 9.1e10", "RPBE": "8.6e9, 2.9e10, 1.2e11, 2.5e11", "fastest_over_slowest": "11, 6.7, 3.9, 2.9"}}, "routes_in_r²SCAN+rVV10": {"barrier for hopping, in the easiest direction": "The route runs along the close-packed rows. On the corrected potential the route has 1 move, of 2.5 Å, and advances by (2.5, 0.0) Å.", "barrier for hopping, in any other direction": "The route runs across the close-packed rows. On the corrected potential the route has 1 move, of 3.5 Å, and advances by (0.0, -3.5) Å.", "barrier for exchange with a surface atom": "On the corrected potential the Cu atom that is pushed out ends 4.3 Å from where the adatom was, across the close-packed rows."}, "sites_and_saddles_in_r²SCAN+rVV10": {"lowest site": {"place": "a hollow of the trough", "nearest_neighbours_A": "1 Cu at 2.46, 4 Cu at 2.47", "height_over_the_clean_slab's_outermost_atom_A": 1.21, "most_displaced_atom_of_the_slab": "Cu, by 0.08 Å", "adatom's_Bader_charge_e": 1.02, "adatom's_Hirshfeld_moment_muB": 0.0, "change_in_the_work_function_eV": 0.1, "atoms_around_the_adatom_A": "Al 0.00 0.00 0.00; Cu 0.00 0.00 -2.46; Cu -1.23 1.80 -1.16; Cu 1.23 1.80 -1.16; Cu -1.23 -1.80 -1.16; Cu 1.23 -1.80 -1.16; Cu -2.47 0.00 -2.35; Cu 2.47 0.00 -2.35"}, "saddle of the hop in the easiest direction": {"energy_over_the_lowest_site_eV": 0.246, "place": "a long bridge, in the trough", "nearest_neighbours_A": "2 Cu at 2.31, 1 Cu at 2.58, 1 Cu at 2.59", "height_over_the_clean_slab's_outermost_atom_A": 1.16, "most_displaced_atom_of_the_slab": "Cu, by 0.28 Å", "adatom's_Bader_charge_e": 1.11, "adatom's_Hirshfeld_moment_muB": 0.0, "change_in_the_work_function_eV": 0.08, "adatom's_rough_share_of_the_motion_along_the_path": 0.89, "atoms_around_the_adatom_A": "Al 0.00 0.00 0.00; Cu 0.00 -2.03 -1.10; Cu 0.00 2.03 -1.10; Cu 1.22 0.00 -2.28; Cu -1.22 0.00 -2.28; Cu -2.44 -1.76 -1.10; Cu -2.44 1.77 -1.10; Cu 2.44 -1.76 -1.10; Cu 2.44 1.77 -1.10; Cu 0.00 -1.75 -3.61; Cu 0.00 1.75 -3.61"}, "saddle of the hop in another direction": {"energy_over_the_lowest_site_eV": 1.171, "place": "a short bridge, on a row", "nearest_neighbours_A": "2 Cu at 2.35", "height_over_the_clean_slab's_outermost_atom_A": 1.97, "most_displaced_atom_of_the_slab": "Cu, by 0.03 Å", "adatom's_Bader_charge_e": 0.78, "adatom's_Hirshfeld_moment_muB": 0.0, "change_in_the_work_function_eV": -0.14, "adatom's_rough_share_of_the_motion_along_the_path": 0.98, "atoms_around_the_adatom_A": "Al 0.00 0.00 0.00; Cu -1.27 0.00 -1.97; Cu 1.27 0.00 -1.98; Cu 0.00 -1.75 -3.15; Cu 0.00 1.76 -3.14; Cu 1.24 -3.49 -1.96; Cu -1.24 -3.49 -1.96; Cu 3.72 0.00 -1.94; Cu -3.72 0.00 -1.94; Cu -1.24 3.50 -1.96; Cu 1.24 3.50 -1.96"}, "saddle of the exchange": {"energy_over_the_lowest_site_eV": 0.217, "nearest_neighbours_A": "1 Cu at 2.35, 1 Cu at 2.38, 1 Cu at 2.43, 1 Cu at 2.58, 1 Cu at 2.71", "height_over_the_clean_slab's_outermost_atom_A": 1.01, "most_displaced_atom_of_the_slab": "Cu, by 0.83 Å", "adatom's_Bader_charge_e": 1.14, "adatom's_Hirshfeld_moment_muB": 0.0, "change_in_the_work_function_eV": 0.1, "adatom's_rough_share_of_the_motion_along_the_path": 0.42, "atoms_around_the_adatom_A": "Al 0.00 0.00 0.00; Cu -0.52 -2.22 -0.58; Cu -0.52 2.10 -0.98; Cu 0.76 0.25 -2.29; Cu 1.87 -1.50 -0.95; Cu -1.70 0.21 -2.10; Cu 1.92 1.93 -0.96; Cu -2.91 -1.56 -0.96; Cu -2.97 2.00 -0.99; Cu -0.49 -1.52 -3.45; Cu 3.22 0.22 -2.17; Cu -0.50 2.01 -3.49; Cu 0.77 -3.30 -2.26"}, "end of the exchange": {"nearest_neighbours_A": "1 Cu at 2.45, 1 Cu at 2.47, 2 Cu at 2.49, 1 Cu at 2.50, 1 Cu at 2.56, 2 Cu at 2.63", "height_over_the_clean_slab's_outermost_atom_A": 0.16, "most_displaced_atom_of_the_slab": "Cu, by 2.45 Å, with its neighbours 1 Cu at 2.36, 1 Cu at 2.42, 1 Cu at 2.43, 1 Al at 2.45, 1 Cu at 2.46 Å", "place": "in the place of the atom that it pushed out", "adatom's_Bader_charge_e": 1.46, "adatom's_Hirshfeld_moment_muB": 0.0, "change_in_the_work_function_eV": -0.03, "atoms_around_the_adatom_A": "Al 0.00 0.00 0.00; Cu -1.30 -1.83 0.97; Cu 1.24 1.68 -1.32; Cu 2.48 -0.07 -0.14; Cu -1.25 1.69 -1.34; Cu -2.50 -0.03 -0.10; Cu 1.23 -1.83 -1.31; Cu -1.25 -1.84 -1.39; Cu -0.01 -0.08 -2.63; Cu -0.01 3.43 -0.16; Cu -0.01 -3.61 -0.12; Cu 2.48 -0.08 -2.64; Cu -2.49 -0.07 -2.63"}}, "clean_surface": {"work_function_eV": {"r²SCAN+rVV10": 4.38, "PBEsol": 4.43, "RPBE": 4.14}, "top_layer's_d_band_centre_from_the_Fermi_level_eV": {"r²SCAN+rVV10": {"Cu": -2.48}}}, "free_atom": {"moment_muB": {"r²SCAN+rVV10": 1.0, "PBEsol": 1.0, "RPBE": 1.0}}, "run_times": ["r²SCAN+rVV10 relaxation of a bulk metal in the DFT code (1 atoms): 8 s on 8 vCPUs (AMD EPYC).", "r²SCAN+rVV10 relaxation of a clean slab (84 atoms): 403 s on 16 vCPUs (AMD EPYC).", "search for sites and paths on the learned potential PET-MAD-S v1.6.0 (85 atoms): 211 s on 8 vCPUs (AMD EPYC).", "r²SCAN+rVV10 single points that steer the search in the DFT code, 2 runs (85 atoms): 14 to 17 s each on one H100.", "search for sites and paths on the learned potential PET-OMAD-S v1.0.0, corrected to the DFT points so far, 2 runs (85 atoms): 139 to 190 s each on 8 vCPUs (AMD EPYC, Intel Xeon).", "r²SCAN+rVV10 points that settle a minimum, and its search for lower states, in the DFT code, 2 runs (85 atoms): 42 to 58 s each on one H100.", "r²SCAN+rVV10 points that settle a saddle, and its search for lower states, in the DFT code, 4 runs (85 atoms): 38 to 50 s each on one H100.", "r²SCAN+rVV10 single point of a clean slab, with the search for lower states, in the DFT code (84 atoms): 498 s on 16 vCPUs (AMD EPYC).", "r²SCAN+rVV10 states of a free atom in the DFT code (1 atoms): 222 s on 8 vCPUs (AMD EPYC).", "r²SCAN+rVV10 single points for the adatom's vibrations in the DFT code, 3 runs (85 atoms): 22 to 30 s each on one H100.", "PBEsol relaxation of a bulk metal in the DFT code (1 atoms): 7 s on 8 vCPUs (AMD EPYC).", "PBEsol relaxation of a clean slab, 2 runs (84 atoms): 37 to 321 s each on 16 vCPUs (AMD EPYC).", "PBEsol single point of a clean slab, with the search for lower states, in the DFT code (84 atoms): 442 s on 16 vCPUs (Intel Xeon).", "PBEsol states of a free atom in the DFT code (1 atoms): 65 s on 8 vCPUs (AMD EPYC).", "PBEsol points that settle a minimum, and its search for lower states, in the DFT code (85 atoms): 26 s on one H100.", "PBEsol points that settle a saddle, and its search for lower states, in the DFT code, 4 runs (85 atoms): 29 to 68 s each on one H100.", "RPBE relaxation of a bulk metal in the DFT code (1 atoms): 6 s on 8 vCPUs (AMD EPYC).", "RPBE relaxation of a clean slab, 2 runs (84 atoms): 31 to 713 s each on 16 vCPUs (AMD EPYC, Intel Xeon).", "RPBE single point of a clean slab, with the search for lower states, in the DFT code (84 atoms): 441 s on 16 vCPUs (Intel Xeon).", "RPBE states of a free atom in the DFT code (1 atoms): 41 s on 8 vCPUs (AMD EPYC).", "RPBE points that settle a minimum, and its search for lower states, in the DFT code (85 atoms): 39 s on one H100.", "RPBE points that settle a saddle, and its search for lower states, in the DFT code, 4 runs (85 atoms): 29 to 51 s each on one H100."]}